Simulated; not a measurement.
{"title": "CH₄ leaving (*C)CH₃, with a neighbour's H, on diamond(100)-(2×1), with one H on each dimer atom (after 2 H₂)", "sort": "elimination of a saturated product", "process": "chemical etching, by neutral molecules or atoms in a vacuum, with no ions, light or solvent", "equation": "(*C)CH₃ + *C–H → *C–*C + CH₄(g), where the two that stay were already bonded before the step", "notation": "A star marks an atom that is bound to the rest of the solid, a dot a dangling bond, and (g) one molecule or atom in the gas.", "surface": "diamond(100)-(2×1), with one H on each dimer atom. The surface had already been through (*C)₂(*CH)CH + H₂(g) → (*C)₂CH₂ + *CH₂. Then came (*C)₂CH₂ + H₂(g) → (*C)CH₃ + *CH. Each earlier step gave the lowest such product that a search found, whatever its barrier.", "series": [{"series": "A surface atom takes a neighbour's end group (the atom's end groups: H₃; the atom's bonds to the solid: 1; the earlier steps: 2 × H₂; the group that moves: H)", "what_changes": "the surface and its site", "here": "diamond(100)-(2×1), with one H on each dimer atom; site 1; (*C)CH₃"}], "method": {"slab": "The slab was cut from the bulk crystal, with 8 atomic layers and a back of H-ended dimers. The lowest 3 layers and their H are held. For this record DFT relaxed all but the 64 held atoms of the slab's 164 (C₁₂₈H₃₆), in a periodic cell of 10.06 by 10.06 Å at 90° (1.01 nm²) that is 25 Å high. The cell's sides and the held atoms' places were set beforehand, with our DFT code, another plane-wave PAW code.", "dft": "Plane-wave PAW DFT in VASP 6.6.1, with a cutoff of 500 eV, a 2×2 mesh of k-points shifted from Γ by 0.5 and 0.5 of a step, Gaussian smearing of 0.01 eV and a dipole correction. Each gas is one molecule in a box, at the same cutoff. The PAW datasets are VASP's C_GW_new and H_GW, whose projectors are applied in real space on slabs. Structures were converged on r²SCAN+rVV10's own forces, to 0.03 eV/Å unless a doubt says otherwise, by our optimiser, in which a learned potential only chooses the next point. Each energy is then a single point from a fresh start, with its total moment held at a whole number. Where a closed shell on a slab had orbitals that polarise easily, or a narrow gap, a start with opposed moments was tried too, and a triplet if that won, if the gap was narrow or, in r²SCAN+rVV10, if one atom had filled and empty levels close together. A molecule with a small gap was tried at other total moments. Other methods began from r²SCAN+rVV10's moments, and on a slab kept an open shell's total. The lowest state is given, and that search can miss a lower one. The values in HSE06-D3(BJ), rev-vdW-DF2 and RPBE are such single points on r²SCAN+rVV10's structures, and not those methods' own minima or saddles. RPBE has no dispersion term, so can put a state that dispersion binds, as it does a large adsorbed molecule, far too high. Short launches in RPBE start each run, seed its spins, and print the charges of r²SCAN+rVV10's orbitals, which they then hold still. Their energies and forces, of which VASP can warn, aren't used. HSE06's exact exchange is on VASP's coarser grid (PRECFOCK = Fast), which by an estimate puts about 1% of such cases off by 0.02 to 0.05 eV, or over 10% of a small value.", "search": "Paths were searched with the potential PET-MAD (PET-MAD-S 1.6, learned from r²SCAN without spin), with D3(BJ) added. From 10 choices of reacting atoms it relaxed 104 poses with the bonds half made, tried to climb from 10 of them to saddles, and drove the bonds from 10 other starts, and found 10 paths, repeats included. 3 of the lowest paths were then tried in DFT. The record gives the lowest, preferring those without side reactions. Each saddle has a negative curvature in DFT, and was followed down on both sides. A lower path, or another reaction altogether, may exist. Beside those counts, a second search from 30 new starts, with another learned potential, offered DFT two further paths. The path that is given came from it. The lowest product was also sought by a second search, from new starts.", "clusters": "A value “on a cluster” is the slab's in HSE06-D3(BJ), plus the named method's less HSE06-D3(BJ)'s on C8H16, which is cut from each structure around the reacting atoms, with H on its 11 cut bonds. A gas is its own cluster. Those runs are PySCF's, all-electron and scalar-relativistic (X2C), with density fitting and no counterpoise correction. The functionals are in x2c-TZVPPall with added diffuse functions, and the VV10 and rVV10 terms are evaluated on densities that were converged without them. CCSD(T) is on restricted Hartree–Fock orbitals in x2c-TZVPPall, with a frozen core, and without the empty natural orbitals that MP2 and HSE06 hardly fill. MP2 adds those orbitals and the step to x2c-QZVPPall with diffuse functions, without extrapolating. Whatever the cluster leaves out, such as most of a molecule's binding by dispersion, stays the hybrid's. As a test of the cut, the change from r²SCAN+rVV10 to HSE06-D3(BJ) in the reaction energy differs by 0.12 eV between cluster and slab, or 34% of that value. In six steps of deposition, ωB97M-V's values on a cluster lay a mean 0.07 eV (6%) from its values on the whole slab in our DFT code, mostly binding more, and 0.19 eV (25%) for one adsorption.", "zero_point_terms": "They are harmonic, from the vibrations of 12 atoms at and around the reacting bonds, with all the others held. DFT's are from central differences of 0.03 Å, which soften the turning of an X–H, so that a free H₂'s or HF's reads up to about 200i cm⁻¹. "}, "known_errors": ["Against seven measured activation energies of eliminations from silanes, halodisilanes and germanes in the gas, r²SCAN+rVV10 with zero-point terms was off by 0.18 eV on average (8%), and missed our mark on the changes between like reactions (0.28 eV off, or about 100% of their mean size). On those molecules ωB97M-V (7%) and CCSD(T) (5%) met our marks. Taking SiF₂, SiCl₂, GeCl₂ or GeBr₂ out of a whole dimer on a perfect (100) terrace needed about twice the energy that their measured desorption temperatures imply (2.1 eV or 93% more, for an assumed prefactor of 10¹⁴ per second), which missed our mark, so a real face probably loses them by another route. These checks, and any counts of repeated searches, are from calculations in our DFT code, another code. The quickest 26 of 28 steps that were searched afresh in both codes had the same sort of outcome, though in one a search found only a part of the path. Their r²SCAN+rVV10 barriers and other energies differed by a mean 0.018 eV (under 2%), and by at most 0.05 eV but for two reaction energies (0.13 and 0.28 eV), whose searches probably found different products. The other 2 weren't compared.", "In a random 44 steps with a whole barrier, a harder search from another seed moved that by a mean 0.04 eV (3%), and lowered no highest saddle by over 0.05 eV, but in two it found only a barrier 0.3 or 0.5 eV (5 or 48%) higher. Of eight with a partial or stray path, it lowered one by 1.05 eV (75% of those barriers' mean). Of 11 with no barrier, it gave a saddle in one. ", "Energies are electronic ones, extrapolated to no smearing, with no zero-point, thermal or entropy terms and no spin–orbit coupling. They hold for this slab and coverage, and the slab's size wasn't varied for this case.", "A surface that earlier steps prepared may not be in its lowest form. ", "An earlier step can leave the site far uphill, by up to 4 eV on diamond and SiC and about 1 eV on H-ended (110) faces of Si and Ge. The next step can relieve that strain, which may then be half or more of its reaction energy.", "The earlier steps leave the group in a pit, where its neighbours' new atoms can press on it, and its leaving relieves that strain. "], "doubts": ["Some of these results are doubtful; see the notes after them."], "reacting_bonds": {"mechanism_searched": "The reacting C atom takes H from a nearby atom, and leaves. The two atoms that lose a bond are free to join.", "site_and_mechanism": "from a nearby atom", "bonds_to_form": ["C113–H149"], "bonds_to_break": ["C117–H149", "C113–C102"], "pairs_that_the_search_drew_together": ["C117–C102"]}, "outcome": "Two saddles were found on the path.", "values": [{"quantity": "barrier", "definition": "The energy of saddle 1 less that of the surface before the step. It's the path's largest rise from a minimum to a later saddle.", "eV": {"r²SCAN+rVV10": 0.96, "CCSD(T) on a cluster": null, "HSE06-D3(BJ)": 1.21, "rev-vdW-DF2": 0.89, "RPBE": 0.68, "ωB97M-V on a cluster": null}, "agreement": "The slab's 3 methods with dispersion span 0.32 eV, or 33% of r²SCAN+rVV10's value.", "zero_point_term_to_add_eV": {"r²SCAN+rVV10": -0.17}}, {"quantity": "reverse barrier", "definition": "The energy of saddle 1 less that of the path's end. It's the largest such rise on the way back from the path's end.", "eV": {"r²SCAN+rVV10": 1.46, "CCSD(T) on a cluster": null, "HSE06-D3(BJ)": 1.51, "rev-vdW-DF2": 1.48, "RPBE": 2.01, "ωB97M-V on a cluster": null}, "agreement": "The slab's 3 methods with dispersion span 0.05 eV, or 3% of r²SCAN+rVV10's value.", "zero_point_term_to_add_eV": {"r²SCAN+rVV10": 0.04}}, {"quantity": "reaction energy", "definition": "The energy of the products apart less that of the surface before the step. It's negative where the step releases energy. The surface after is the lowest of 2 relaxed forms.", "eV": {"r²SCAN+rVV10": -0.35, "CCSD(T) on a cluster": -0.24, "HSE06-D3(BJ)": -0.15, "rev-vdW-DF2": -0.45, "RPBE": -1.38, "ωB97M-V on a cluster": -0.15}, "agreement": "The slab's 3 methods with dispersion agree on the sign, and span 0.30 eV, or 86% of r²SCAN+rVV10's value. RPBE, without dispersion, has the same sign as r²SCAN+rVV10.", "zero_point_term_to_add_eV": {"r²SCAN+rVV10": -0.24}}, {"quantity": "reaction energy to the lowest product found", "definition": "The energy with the H taken from C98 in place of C117, to the lowest product of a separate search over sites and conformers, which a learned potential proposed and DFT relaxed. No path to that product was calculated. This case's series take this value. Its route or site: from a nearby atom. In it C98 is bonded to C81, C82 and C125; C102 is bonded to C85, C86 and C117. r²SCAN+rVV10 chose that product, and in HSE06-D3(BJ) the record's other one is lower.", "eV": {"r²SCAN+rVV10": -0.47, "HSE06-D3(BJ)": -0.08, "rev-vdW-DF2": -0.64, "RPBE": -1.66}, "agreement": "The slab's 3 methods with dispersion agree on the sign, and span 0.56 eV, or 119% of r²SCAN+rVV10's value. RPBE, without dispersion, has the same sign as r²SCAN+rVV10."}, {"quantity": "reaction energy before anything leaves", "definition": "The energy of the path's end less that of the surface before the step.", "eV": {"r²SCAN+rVV10": -0.5, "CCSD(T) on a cluster": -0.38, "HSE06-D3(BJ)": -0.31, "rev-vdW-DF2": -0.59, "RPBE": -1.33, "ωB97M-V on a cluster": -0.29}, "agreement": "The slab's 3 methods with dispersion agree on the sign, and span 0.28 eV, or 56% of r²SCAN+rVV10's value. RPBE, without dispersion, has the same sign as r²SCAN+rVV10.", "zero_point_term_to_add_eV": {"r²SCAN+rVV10": -0.21}}, {"quantity": "desorption energy of what leaves", "definition": "The energy of the products apart less that of the path's end. It includes the surface's relaxation afterwards, and no barrier to it was searched for.", "eV": {"r²SCAN+rVV10": 0.14, "CCSD(T) on a cluster": 0.14, "HSE06-D3(BJ)": 0.15, "rev-vdW-DF2": 0.14, "RPBE": -0.06, "ωB97M-V on a cluster": 0.14}, "agreement": "The slab's 3 methods with dispersion agree on the sign, and span 0.01 eV, or 7% of r²SCAN+rVV10's value. RPBE, without dispersion, has the opposite sign to r²SCAN+rVV10.", "zero_point_term_to_add_eV": {"r²SCAN+rVV10": -0.03}}], "rate_constants": {"about": "log₁₀ of rates in s⁻¹ over one saddle at one site, by harmonic transition-state theory. Each takes its method's energies, and r²SCAN+rVV10's quantum vibrations of the atoms that the zero-point terms cover, with those under 50 cm⁻¹ raised to that. The spread is that of the methods with dispersion. It isn't the whole error, since tunnelling, other paths, anharmonic motion and the other atoms' entropy are left out. None is given where a barrier is too low for the theory, or from a molecule that the method binds by under 3kT. They haven't been checked against measurements, and aren't rates of growth or etching.", "tables": [{"of": "From the surface before the step over saddle 1.", "rates": [{"celsius": 25, "log10_per_second": {"r²SCAN+rVV10": -0.3, "HSE06-D3(BJ)": -4.5, "rev-vdW-DF2": 0.9, "RPBE": 4.3}, "spread_in_decades": 5.4}, {"celsius": 250, "log10_per_second": {"r²SCAN+rVV10": 5.9, "HSE06-D3(BJ)": 3.4, "rev-vdW-DF2": 6.5, "RPBE": 8.5}, "spread_in_decades": 3.1}, {"celsius": 600, "log10_per_second": {"r²SCAN+rVV10": 9.2, "HSE06-D3(BJ)": 7.8, "rev-vdW-DF2": 9.6, "RPBE": 10.8}, "spread_in_decades": 1.8}]}, {"of": "Backwards from the path's end over saddle 1.", "rates": [{"celsius": 25, "log10_per_second": {"r²SCAN+rVV10": -14.8, "HSE06-D3(BJ)": -15.8, "rev-vdW-DF2": -15.2, "RPBE": null}, "spread_in_decades": 1.0}]}]}, "notes": ["Where two minima follow each other on the path, the saddle between them wasn't located. They can differ in conformation or in bonding.", "CCSD(T) on a cluster gave no energy for saddle 1 and saddle 2. A closed shell or a doublet on the cluster can't stand for the slab's spin.", "ωB97M-V on a cluster gave no energy for saddle 1 and saddle 2. A closed shell or a doublet on the cluster can't stand for the slab's spin."], "states": {"about": "All of these are r²SCAN+rVV10's, unless a key names another method. An atom's number is its place in the cell, and a bonded neighbour is any atom within about 1.3 times the sum of the covalent radii, which at a saddle can be a mere contact. Energies count from the surface before the step, with any arriving gas far away. An imaginary wavenumber is from DFT's curvature along a direction that the optimiser's model gave, so its size is roughly a lower limit. Stiff vibrations are the harmonic ones above 1300 cm⁻¹, of the atoms around the reacting bonds alone. An atom's moment is that within its Voronoi cell. A slab's gap and edges are those of the whole thin slab at its k-points, surface states and underside included, so they aren't the material's own. Those points omit Γ, so they can overstate even the slab's gap, and serve only to compare states. Where a molecule has no bound empty level, its LUMO is a state of its box. The dipole is the whole cell's, and is positive where its positive end is on top. Bader's charges are from VASP's smooth valence density, in basins that critic2 found, and in tests lay up to 0.23 e from those of our DFT code (about 6% of Si's, and 10% of H's). Bader's charges are left out where their basins were doubtful, and on a slab with covalent bonds between like atoms, where their signs can mislead. Hirshfeld's are on another scale, and are usually several times smaller. ", "in_order": [{"state": "the surface before the step", "is": "a minimum", "energy_eV": 0.0, "lengths_Å": {"C113–H149": 2.15, "C117–H149": 1.09, "C113–C102": 1.62, "C117–C102": 1.52}, "bonded_neighbours_Å": {"C102": "C117 1.52, C86 1.58, C113 1.62, C85 1.65", "C113": "H145 1.09, H163 1.09, H161 1.09, C102 1.62", "C117": "H149 1.09, C106 1.48, C102 1.52, C120 1.62", "H149": "C117 1.09"}, "bader_charges_e": {"C102": -0.03, "C113": 0.08, "C117": 0.06, "H149": -0.06}, "hirshfeld_charges_e": {"C102": 0.03, "C113": -0.09, "C117": -0.04, "H149": 0.03}, "gap_eV": {"r²SCAN+rVV10": 4.23, "HSE06-D3(BJ)": 4.51}, "band_edges_from_the_vacuum_eV": {"r²SCAN+rVV10": {"highest_filled": -4.52, "lowest_empty": -0.29}, "HSE06-D3(BJ)": {"highest_filled": -4.98, "lowest_empty": -0.47}}, "dipole_e_Å": 0.04}, {"state": "the path's start", "is": "a minimum", "energy_eV": 0.0, "lengths_Å": {"C113–H149": 2.15, "C117–H149": 1.09, "C113–C102": 1.62, "C117–C102": 1.52}}, {"state": "saddle 1", "is": "a saddle", "energy_eV": 0.96, "lengths_Å": {"C113–H149": 2.23, "C117–H149": 1.09, "C113–C102": 2.48, "C117–C102": 1.5}, "angles_deg": {"C117–H149–C113": 101, "C102–C113–H149": 56}, "imaginary_wavenumber_per_cm": 306, "stiff_vibrations_per_cm": [1340, 1423, 1439, 3020, 3060, 3097, 3213, 3247], "bonded_neighbours_Å": {"C102": "C117 1.50, C86 1.53, C85 1.54", "C113": "H163 1.08, H145 1.08, H161 1.09", "C117": "H149 1.09, C102 1.50, C106 1.52, C120 1.63", "H149": "C117 1.09"}, "bader_charges_e": {"C102": -0.06, "C113": -0.12, "C117": 0.03, "H149": 0.01}, "hirshfeld_charges_e": {"C102": 0.04, "C113": -0.11, "C117": -0.04, "H149": 0.03}, "moments_muB": {"cell": 0.0, "C113": 0.43, "C102": -0.4}, "gap_eV": {"r²SCAN+rVV10": 2.24, "HSE06-D3(BJ)": 2.88}, "dipole_e_Å": -0.09}, {"state": "intermediate 1", "is": "a minimum", "energy_eV": 0.53, "lengths_Å": {"C113–H149": 2.88, "C117–H149": 1.1, "C113–C102": 3.9, "C117–C102": 1.5}}, {"state": "intermediate 2", "is": "a minimum", "energy_eV": 0.55, "lengths_Å": {"C113–H149": 2.4, "C117–H149": 1.1, "C113–C102": 4.47, "C117–C102": 1.49}}, {"state": "saddle 2", "is": "a saddle", "energy_eV": 0.65, "lengths_Å": {"C113–H149": 1.64, "C117–H149": 1.2, "C113–C102": 3.82, "C117–C102": 1.45}, "angles_deg": {"C117–H149–C113": 171, "C102–C113–H149": 17}, "imaginary_wavenumber_per_cm": 671, "stiff_vibrations_per_cm": [1397, 1402, 1464, 3021, 3060, 3214, 3218], "bonded_neighbours_Å": {"C102": "C117 1.45, C85 1.49, C86 1.51", "C113": "H145 1.09, H163 1.09, H161 1.09", "C117": "H149 1.20, C102 1.45, C106 1.55, C120 1.62", "H149": "C117 1.20"}, "bader_charges_e": {"C102": -0.1, "C113": -0.06, "C117": -0.07, "H149": 0.13}, "hirshfeld_charges_e": {"C102": 0.0, "C113": -0.14, "C117": -0.03, "H149": 0.01}, "moments_muB": {"cell": 0.0, "C102": -0.53, "C113": 0.43, "C117": 0.14}, "gap_eV": {"r²SCAN+rVV10": 1.6, "HSE06-D3(BJ)": 2.16}, "dipole_e_Å": -0.17}, {"state": "the path's end", "is": "a minimum", "energy_eV": -0.5, "lengths_Å": {"C113–H149": 1.09, "C117–H149": 2.55, "C113–C102": 4.58, "C117–C102": 1.37}, "bonded_neighbours_Å": {"C102": "C117 1.37, C85 1.48, C86 1.51", "C113": "H161 1.09, H145 1.09, H163 1.09, H149 1.09", "C117": "C102 1.37, C106 1.52, C120 1.60", "H149": "C113 1.09"}, "hirshfeld_charges_e": {"C102": 0.0, "C113": -0.17, "C117": -0.05, "H149": 0.03}, "gap_eV": {"r²SCAN+rVV10": 2.82, "HSE06-D3(BJ)": 3.72}, "dipole_e_Å": -0.15}, {"state": "the surface after the step", "is": "a minimum", "lengths_Å": {"C117–C102": 1.37}, "stiff_vibrations_per_cm": [1516, 3015], "bonded_neighbours_Å": {"C102": "C117 1.37, C85 1.49, C86 1.52", "C117": "C102 1.37, C106 1.52, C120 1.60"}, "bader_charges_e": {"C102": -0.18, "C117": -0.03}, "hirshfeld_charges_e": {"C102": 0.0, "C117": -0.06}, "gap_eV": {"r²SCAN+rVV10": 2.82, "HSE06-D3(BJ)": 3.71}, "band_edges_from_the_vacuum_eV": {"r²SCAN+rVV10": {"highest_filled": -4.33, "lowest_empty": -1.51}, "HSE06-D3(BJ)": {"highest_filled": -4.74, "lowest_empty": -1.03}}, "dipole_e_Å": -0.13}, {"state": "the leaving gas", "is": "a molecule of CH₄", "lengths_Å": {"C113–H149": 1.09}, "bonded_neighbours_Å": {"C113": "H149 1.09, H161 1.09, H145 1.09, H163 1.09", "H149": "C113 1.09"}, "bader_charges_e": {"C113": 0.08, "H149": 0.01}, "hirshfeld_charges_e": {"C113": -0.16, "H149": 0.04}, "homo_lumo_gap_eV": {"r²SCAN+rVV10": 9.68, "HSE06-D3(BJ)": 10.15}}]}, "structures": {"about": "Positions in Å of the reacting groups and the atoms that hold them, with the vacuum along +z. The minima and saddles are r²SCAN+rVV10's. The slab is periodic in its plane, so two bonded atoms may be printed a cell apart.", "the path's start": "C85 8.75 7.62 11.45; C86 8.84 10.10 11.53; C102 8.92 8.86 12.51; C106 11.39 8.72 12.28; C113 8.30 9.18 13.97; C117 10.22 8.35 13.12; C120 10.10 6.73 13.11; H145 8.48 8.34 14.64; H149 10.40 8.71 14.14; H161 7.28 9.51 14.12; H163 8.94 9.98 14.35", "saddle 1": "C85 8.76 7.60 11.40; C86 8.82 10.08 11.52; C102 8.94 8.80 12.35; C106 11.36 8.73 12.29; C113 8.13 9.18 14.66; C117 10.15 8.37 13.12; C120 10.08 6.74 13.11; H145 8.50 8.25 15.10; H149 10.27 8.77 14.12; H161 7.07 9.37 14.79; H163 8.78 10.03 14.81", "saddle 2": "C85 8.76 7.58 11.35; C86 8.82 10.08 11.48; C102 8.96 8.77 12.22; C106 11.34 8.75 12.32; C113 10.18 9.14 15.82; C117 10.05 8.37 13.10; C120 10.06 6.75 13.10; H145 10.36 8.16 16.25; H149 10.09 8.80 14.22; H161 9.20 9.56 15.97; H163 11.01 9.84 15.89", "the path's end": "C85 8.73 7.57 11.36; C86 8.83 10.07 11.47; C102 9.00 8.76 12.20; C106 11.34 8.78 12.35; C113 10.65 9.47 16.41; C117 10.04 8.36 13.00; C120 10.05 6.76 13.09; H145 10.91 8.57 16.98; H149 10.48 9.20 15.36; H161 9.75 9.91 16.82; H163 11.47 10.19 16.48"}, "notes_on_the_results": {"doubts": ["The total spin changes between saddle 1 and intermediate 1. The crossing between the spin states wasn't calculated, and may lie higher or slow the step.", "The total spin changes between intermediate 1 and intermediate 2. The crossing between the spin states wasn't calculated, and may lie higher or slow the step."]}, "run_times": ["search for the lowest product with the learned potential PET-MAD and D3(BJ), 3 runs (162 to 164 atoms): 417 to 496 s each on 16 vCPUs (AMD EPYC).", "relaxations with the learned potential PET-MAD and D3(BJ) (164 atoms): 435 s on 8 vCPUs (AMD EPYC).", "search for the step's paths with the learned potential PET-MAD and D3(BJ) (164 atoms): 4,697 s on 16 vCPUs (AMD EPYC).", "starts for a second search with the learned potential PET-MAD and D3(BJ) (164 atoms): 279 s on 8 vCPUs (Intel Xeon).", "searches for saddles and their ends with a learned potential, and not DFT (164 atoms): 121 s on one shared H100.", "single points on a second search's paths with the learned potential PET-MAD and D3(BJ) (164 atoms): 115 s on 4 vCPUs (Intel Xeon).", "first guesses at the step's saddles with the learned potential PET-MAD and D3(BJ) (164 atoms): 383 s on 16 vCPUs (AMD EPYC).", "relaxations with a learned potential, and not DFT (159 atoms): 21 s on one shared H100.", "checks of the proposed structures with the learned potential PET-MAD and D3(BJ) (164 atoms): 50 s on 8 vCPUs (AMD EPYC).", "single points of a molecule or a capped cluster in HSE06-D3(BJ), ωB97M-V, r²SCAN+rVV10, in a triple-zeta basis, in PySCF, 4 runs (5 to 24 atoms): 10 to 178 s each on 8 vCPUs (Intel Xeon).", "CCSD(T) of a molecule or a capped cluster in a triple-zeta basis, with MP2 in a quadruple-zeta one, in PySCF, 2 runs (24 atoms): 417 to 496 s each on 16 vCPUs (Intel Xeon).", "CCSD(T) of a molecule or a capped cluster in a triple-zeta basis, with MP2 in a quadruple-zeta one, in PySCF, 2 runs (5 to 19 atoms): 10 to 293 s each on 8 vCPUs (Intel Xeon)."]}